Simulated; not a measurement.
{"formula": "LiAg4F5", "space_group": "I4", "property": "orbital make-up of the electronic states", "method": {"name": "r²SCAN, with Löwdin's projections of the states", "program": "our DFT code", "known_error": "In our tests on 61 crystals, our DFT code and VASP agreed within 0.05 eV on a centre and 1 point on a share nine times in ten, but another choice of orbitals often changes a share by 10 to 60% of itself, and typically moves a centre by 0.1 eV, or by 0.3 for an early metal's d and 0.7 for a metal's p."}, "notes": ["Our DFT code projects the states on free atoms' orbitals, made orthogonal by Löwdin's method, and our own script averages over energy, so counts and shares are approximate.", "A shell's centre is the mean energy of the middle 80% of its filled states, over all its element's atoms, and its marks are the means around their 10% and 90% points. Its count includes its share of the bonds, so a formally empty shell has one too.", "What a shell has below the lowest energy that is counted, as in the 2s bands of N, O and F, is left out, so its count can be short.", "Energies are from the valence-band top, and states are counted down to −12 eV. A shell may have gaps between its marks, so its centre is a mean and needn't be a level. Weight in a distant band can pull a mark far out, and the centre too.", "The shares of the highest filled and the lowest empty state are means over any states that are degenerate with them. Those within 0.3 eV can differ, since a flatter band nearby can outweigh that state.", "The remaining notes are on the crystal's structure and ground state.", "r²SCAN puts Cu's and Ag's filled d levels too high, so such a compound's gap is typically 1 to 2 eV too narrow, and can close."], "caution": "Some of these results are doubtful; see the notes after them.", "values": {"filled_shells": {"Ag 4d": {"electrons_per_atom": 9.9, "centre_eV": -1.52, "lower_mark_eV": -3.7, "upper_mark_eV": -0.4}, "F 2p": {"electrons_per_atom": 5.7, "centre_eV": -3.37, "lower_mark_eV": -4.6, "upper_mark_eV": -0.8}}, "shares_within_0.3_eV_of_the_valence_band_top_percent": {"Ag 4d": 69, "F 2p": 30, "the rest": 1}, "shares_within_0.3_eV_of_the_conduction_band_bottom_percent": {"Ag 4d": 23, "F 2p": 16, "the rest": 61}, "shares_of_the_highest_filled_state_percent": {"Ag 4d": 67, "F 2p": 32, "the rest": 1}, "shares_of_the_lowest_empty_state_percent": {"Ag 4d": 28, "F 2p": 14, "the rest": 58}}, "structure": {"cell": {"a": 7.391, "c": 4.676}, "sites": [["Li", "2a", 0, 0, 0], ["Ag", "8c", 0.0498, 0.32, 0.5333], ["F", "2a", 0, 0, 0.5775], ["F", "8c", 0.1355, 0.2314, 0.0414]], "relaxed_in": "r²SCAN", "starting_structure": "a calculated one from the Alexandria database"}, "ground_state": {"method": "r²SCAN", "program": "our DFT code", "energy_above_hull_meV_per_atom": 20, "magnetic_order": "none"}, "notes_on_the_results": {"notes": ["The rest of the states lies in shells that aren't named, such as most elements' outer s, or in no orbital, as between the atoms. At the conduction-band bottom it is so large that the named shells are a poor description. Most metals' empty p shells aren't projected on, so their neighbours' counts and shares take in part of that weight."]}, "run_times": {"this_property": ["Our DFT code, r²SCAN single point with density of states (10 atoms, 8×8×8 k-mesh, 14×14×14 k-mesh for the density of states): 55 s on 16 vCPUs (Intel Xeon)."]}}